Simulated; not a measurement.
{"formula": "Ca2AlSbO6", "space_group": "P2_1/c", "property": "effective masses", "method": {"name": "r²SCAN without spin–orbit coupling or phonons, as the bare bands' conductivity masses, averaged over each edge's carriers at 300 K", "program": "The DFT code and BoltzTraP2 26.3.1", "known_error": "In our tests against HSE06 with spin–orbit coupling, r²SCAN's mean masses were 8% off for the electrons of 12 semiconductors and 13% off for the holes of nine, which were mostly too light."}, "notes": ["A carrier's mass is the harmonic mean over directions.", "The distance to the next band is the least at one k-point, among the states within 0.1 eV of the edge.", "Coordinates of k are in the reciprocal axes of the conventional cell.", "The remaining notes are on the crystal's structure and ground state.", "The gap in r²SCAN is typically 20 to 30% too narrow, by our tests."], "values": {"electron_mass_mₑ": 0.53, "electron_masses_by_direction_mₑ": {"along b": 0.48, "normal to the ab plane": 0.55, "along a": 0.58}, "electron_density_of_states_mass_mₑ": 0.53, "effective_density_of_conduction_states_at_300_K_per_cm3": 9.6e+18, "conduction_bottom_at": "Γ", "distance_to_the_next_conduction_band_eV": 1.6, "hole_mass_mₑ": 2.4, "hole_masses_by_direction_mₑ": {"at 6° from c": 2.1, "at 6° from the normal to the bc plane": 2.1, "along b": 3.1}, "hole_density_of_states_mass_mₑ": 4.4, "effective_density_of_valence_states_at_300_K_per_cm3": 2.3e+20, "valence_top_at": "zone-boundary point k = (0.5, 0.5, −0.5)", "distance_to_the_next_valence_band_eV": 0.0}, "structure": {"cell": {"a": 5.354, "b": 5.417, "c": 9.285, "beta": 125.07}, "sites": [["Ca", "4e", 0.2407, 0.0394, 0.7493], ["Al", "2a", 0, 0, 0], ["Sb", "2d", 0.5, 0, 0.5], ["O", "4e", 0.1662, 0.2148, 0.4601], ["O", "4e", 0.2464, 0.7075, 0.4603], ["O", "4e", 0.322, 0.0185, 0.2457]], "relaxed_in": "r²SCAN", "starting_structure": "a calculated one from the Alexandria database"}, "ground_state": {"method": "r²SCAN", "program": "dft", "energy_above_hull_meV_per_atom": 0, "magnetic_order": "none"}, "notes_on_the_results": {"notes": ["Two bands meet at the valence top."]}, "run_times": {"this_property": ["r²SCAN single point with band energies, 5 runs (20 atoms, 36 k-points): from 10 s (bands at 74 k-points) to 17 s (bands at 320 k-points) on 16 vCPUs (AMD EPYC), summing to 72 s.", "r²SCAN single point with band energies (20 atoms, 36 k-points, bands at 5 k-points): 13 s on 4 vCPUs (AMD EPYC).", "BoltzTraP2, band interpolation and Boltzmann transport (20 atoms, 8 bands, 594 irreducible k-points): 24 s on 4 vCPUs (Intel Xeon).", "Together these used 22 vCPU-minutes."]}}